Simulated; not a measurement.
{"formula": "Ba5CrN5", "space_group": "C2/m", "property": "Raman spectrum", "method": {"name": "harmonic modes at Γ, from force constants by displacements in r²SCAN+rVV10, and Born charges and Raman tensors by perturbation theory in r²SCAN, with Placzek's formula for a powder's areas at 532 nm and 300 K, off resonance", "program": "The DFT code, with our own scripts for the modes, their symmetries and their areas", "known_error": "In our tests on 40 insulators, half of 110 measured Raman lines were met within 1.4%, and nine in ten within 7%."}, "notes": ["Strongest means of largest area. Widths aren't calculated, and a narrow line may stand taller.", "Only a few kinds of bond are examined in naming a mode's motion, so it may also stretch others."], "caution": "Some of these results are doubtful; see the notes after them.", "structure": {"cell": {"a": 10.524, "b": 11.676, "c": 9.368, "beta": 111.1}, "sites": [["Ba", "4i", 0.0758, 0, 0.2019], ["Ba", "4i", 0.3363, 0, 0.0065], ["Ba", "4i", 0.3873, 0, 0.6157], ["Ba", "8j", 0.1705, 0.2647, 0.7562], ["Cr", "4g", 0, 0.2424, 0], ["N", "4i", 0.3496, 0, 0.3111], ["N", "8j", 0.0589, 0.3281, 0.1622], ["N", "8j", 0.1299, 0.1535, 0.9922]], "relaxed_in": "r²SCAN+rVV10", "starting_structure": "a calculated one from the Materials Project"}, "values": {"lines_allowed_by_symmetry": 33, "strongest_line_cm-1": null, "strongest_line_percent_of_area": null, "strongest_line_efficiency_1e-9_per_cm_per_sr": null, "total_efficiency_1e-9_per_cm_per_sr": null, "lines": [{"frequency_cm-1": 67, "symmetry": "Bg", "area_percent_of_strongest": null, "kinetic_energy_and_motion": "Ba 96%"}, {"frequency_cm-1": 69, "symmetry": "Ag", "area_percent_of_strongest": null, "kinetic_energy_and_motion": "Ba 100%"}, {"frequency_cm-1": 72, "symmetry": "Bg", "area_percent_of_strongest": null, "kinetic_energy_and_motion": "Ba 97%"}, {"frequency_cm-1": 73, "symmetry": "Ag", "area_percent_of_strongest": null, "kinetic_energy_and_motion": "Ba 99%"}, {"frequency_cm-1": 82, "symmetry": "Ag", "area_percent_of_strongest": null, "kinetic_energy_and_motion": "Ba 99%"}, {"frequency_cm-1": 83, "symmetry": "Bg", "area_percent_of_strongest": null, "kinetic_energy_and_motion": "Ba 91%"}, {"frequency_cm-1": 84, "symmetry": "Bg", "area_percent_of_strongest": null, "kinetic_energy_and_motion": "Ba 88%"}, {"frequency_cm-1": 100, "symmetry": "Ag", "area_percent_of_strongest": null, "kinetic_energy_and_motion": "Ba 98%"}, {"frequency_cm-1": 100, "symmetry": "Bg", "area_percent_of_strongest": null, "kinetic_energy_and_motion": "Ba 82%"}, {"frequency_cm-1": 103, "symmetry": "Ag", "area_percent_of_strongest": null, "kinetic_energy_and_motion": "Ba 98%"}, {"frequency_cm-1": 108, "symmetry": "Bg", "area_percent_of_strongest": null, "kinetic_energy_and_motion": "Ba 92%"}, {"frequency_cm-1": 116, "symmetry": "Ag", "area_percent_of_strongest": null, "kinetic_energy_and_motion": "Ba 98%"}, {"frequency_cm-1": 123, "symmetry": "Ag", "area_percent_of_strongest": null, "kinetic_energy_and_motion": "Ba 99%"}, {"frequency_cm-1": 128, "symmetry": "Ag", "area_percent_of_strongest": null, "kinetic_energy_and_motion": "Ba 96%"}, {"frequency_cm-1": 143, "symmetry": "Ag", "area_percent_of_strongest": null, "kinetic_energy_and_motion": "Ba 99%"}, {"frequency_cm-1": 159, "symmetry": "Bg", "area_percent_of_strongest": null, "kinetic_energy_and_motion": "N 76%"}, {"frequency_cm-1": 161, "symmetry": "Bg", "area_percent_of_strongest": null, "kinetic_energy_and_motion": "N 61%, Ba 22%, Cr 17%"}, {"frequency_cm-1": 192, "symmetry": "Ag", "area_percent_of_strongest": null, "kinetic_energy_and_motion": "N 52%, Cr 40%; shifts CrN₄ groups"}, {"frequency_cm-1": 199, "symmetry": "Bg", "area_percent_of_strongest": null, "kinetic_energy_and_motion": "N 66%, Cr 19%"}, {"frequency_cm-1": 222, "symmetry": "Ag", "area_percent_of_strongest": null, "kinetic_energy_and_motion": "N 97%; turns CrN₄ groups"}, {"frequency_cm-1": 252, "symmetry": "Bg", "area_percent_of_strongest": null, "kinetic_energy_and_motion": "N 95%"}, {"frequency_cm-1": 270, "symmetry": "Ag", "area_percent_of_strongest": null, "kinetic_energy_and_motion": "N 97%"}, {"frequency_cm-1": 272, "symmetry": "Bg", "area_percent_of_strongest": null, "kinetic_energy_and_motion": "N 74%, Cr 22%"}, {"frequency_cm-1": 347, "symmetry": "Ag", "area_percent_of_strongest": null, "kinetic_energy_and_motion": "N 96%"}, {"frequency_cm-1": 391, "symmetry": "Ag", "area_percent_of_strongest": null, "kinetic_energy_and_motion": "N 100%; bends CrN₄ groups"}, {"frequency_cm-1": 423, "symmetry": "Ag", "area_percent_of_strongest": null, "kinetic_energy_and_motion": "N 91%; bends CrN₄ groups"}, {"frequency_cm-1": 431, "symmetry": "Bg", "area_percent_of_strongest": null, "kinetic_energy_and_motion": "N 83%, Cr 16%; bends CrN₄ groups"}, {"frequency_cm-1": 439, "symmetry": "Bg", "area_percent_of_strongest": null, "kinetic_energy_and_motion": "N 81%, Cr 18%; bends CrN₄ groups"}, {"frequency_cm-1": 480, "symmetry": "Ag", "area_percent_of_strongest": null, "kinetic_energy_and_motion": "N 90%; bends CrN₄ groups"}, {"frequency_cm-1": 733, "symmetry": "Bg", "area_percent_of_strongest": null, "kinetic_energy_and_motion": "N 65%, Cr 35%; stretches Cr–N antisymmetrically"}, {"frequency_cm-1": 748, "symmetry": "Bg", "area_percent_of_strongest": null, "kinetic_energy_and_motion": "N 67%, Cr 33%; stretches Cr–N antisymmetrically"}, {"frequency_cm-1": 757, "symmetry": "Ag", "area_percent_of_strongest": null, "kinetic_energy_and_motion": "N 68%, Cr 32%; stretches Cr–N antisymmetrically"}, {"frequency_cm-1": 844, "symmetry": "Ag", "area_percent_of_strongest": null, "kinetic_energy_and_motion": "N 100%; stretches Cr–N symmetrically"}], "optical_modes_by_where_symmetry_allows_them": {"Raman": "18Ag + 15Bg", "infrared": "13Au + 17Bu"}, "mean_electronic_permittivity": 11.27}, "ground_state": {"method": "r²SCAN+rVV10", "program": "dft", "energy_above_hull_meV_per_atom": 0, "magnetic_order": "none"}, "notes_on_the_results": {"notes": ["In r²SCAN+rVV10 the crystal has almost no gap, so any laser would be in resonance.", "In r²SCAN+rVV10 the least direct gap is only 0.38 eV, under our limit of 0.7 eV, below which a response of third order depends strongly on the gap, and may not be converged. So the lines' areas are unsettled, and nothing that rests on them counts as a value.", "By the unsettled areas, the line of largest area, at 252 cm⁻¹ and of symmetry Bg, has an efficiency of 137293 × 10⁻⁹ per cm and steradian, and 14% of the area of all the lines. Together, they have 957359 × 10⁻⁹ per cm and steradian.", "The line at 161 cm⁻¹ is 85% as strong as the strongest, so a small error could make them change places.", "In the vibration at 252 cm⁻¹, with the largest move of an atom taken as 0.1 Å, the first-order changes of length include −0.10 to +0.10 Å for Ba–N (2.60 to 3.03 Å long, and changing most at 2.81).", "For the three strongest lines by the unsettled areas, the sites with at least 15% of the kinetic energy are: N1 (55%), N3 (25%) and N2 (16%) in the Bg line at 252 cm⁻¹; N2 (39%), Cr (17%) and N1 (16%) in the Bg line at 161 cm⁻¹; Ba4 (54%), Ba1 (19%) and Ba3 (18%) in the Bg line at 72 cm⁻¹. An element's sites are numbered in the structure's order.", "With a least direct gap of only 0.38 eV in r²SCAN+rVV10, the Raman strengths are rough, and in our test a gap of 1.2 eV gave ZnO the wrong strongest line. They grow fast as a gap narrows, so any error in the gap shows in them, and a laser of 2.33 eV that is near the real gap, or above it, gives other strengths, by resonance.", "A separate calculation of its harmonic spectrum, by frozen waves, found no imaginary mode at its own wavevectors.", "The remaining notes are on the crystal's structure and ground state.", "In r²SCAN+rVV10, a gap as narrow as this crystal's is often half the real one, or less."]}, "run_times": {"this_property": ["r²SCAN+rVV10 finite-difference Γ-point phonons with their ground state (22 atoms, 96 k-points): 16 min on 16 vCPUs (AMD EPYC).", "r²SCAN DFPT permittivity and Born charges with their ground state (22 atoms, 96 k-points, further k-points of its own for the field's response): 10 min on 16 vCPUs (AMD EPYC).", "r²SCAN DFPT Raman tensors and χ⁽²⁾ with their ground state (22 atoms, 3×3×3 k-mesh, 294-point k-mesh for the density and further k-points of its own for the field's response): 82 min on 16 vCPUs (Intel Xeon).", "Together these used 29 vCPU-hours."]}}